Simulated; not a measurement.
{"formula": "Tl2BaTa2O7", "space_group": "I4/mmm", "property": "refractive index and optical absorption", "method": {"name": "r²SCAN by independent particles, moved to HSE06's gap, without excitons, local fields, phonons or spin–orbit coupling", "program": "dft", "known_error": "In our tests on 54 crystals with direct gaps over 1.2 eV, it missed the refractive index measured below the gap by 3% on average, while Abbe numbers were about a quarter too high, and absorption near the edge was often only half the measured."}, "notes": ["If p, d or f levels of Tl form a band edge, spin–orbit coupling mixes them, which can brighten a weak or forbidden transition, though not one that parity forbids.", "The onsets share the error of HSE06's gap. In our tests on 25 oxides of early transition metals to which it gave 2 to 4 eV, HSE06 missed the measured gap, mostly an edge of absorption, by 0.4 eV on average, and was usually too wide.", "Coordinates of k are in the reciprocal axes of the conventional cell.", "The remaining notes are on the crystal's structure and ground state.", "The gap in r²SCAN is typically 20 to 30% too narrow, by our tests."], "values": {"refractive_index_at_long_wavelengths": 2.23, "electronic_permittivity": 4.96, "refractive_index_at_589_nm": 2.3, "refractive_index_at_589_nm_by_polarisation": {"across c": 2.3, "along c": 2.31}, "birefringence_at_long_wavelengths": 0.015, "birefringence_at_589_nm": 0.007, "abbe_number": 22, "onset_of_direct_absorption_at_1_per_μm_eV": 4.28, "onset_above_band_gap_eV": 1.28, "onset_of_direct_absorption_at_10_per_μm_eV": 4.32, "direct_absorption_at_589_nm_per_μm": 0, "efficiency_of_an_ideal_solar_cell_0.5_μm_thick_by_direct_absorption_percent": 0.0}, "structure": {"cell": {"a": 4.001, "c": 23.264}, "sites": [["Tl", "4e", 0, 0, 0.1951], ["Ba", "2a", 0, 0, 0], ["Ta", "4e", 0, 0, 0.4066], ["O", "2b", 0, 0, 0.5], ["O", "4e", 0, 0, 0.327], ["O", "8g", 0, 0.5, 0.0861]], "relaxed_in": "r²SCAN", "starting_structure": "a calculated one, made by putting other elements into a structure from the Materials Project or the Crystallography Open Database and relaxing it with the learned potential PET-OMat"}, "ground_state": {"method": "r²SCAN", "program": "dft", "energy_above_hull_meV_per_atom": 0, "magnetic_order": "none"}, "notes_on_the_results": {"notes": ["Every transition is moved up by 0.93 eV, which makes the least direct gap 3.60 eV, as in HSE06. The band gap in HSE06 is 3.00 eV, and without phonons nothing is absorbed between the two.", "The transition across r²SCAN's least direct gap, at the zone-boundary point k = (0, 0, 1), is forbidden or nearly so: its Kane energy 2|p|²/m is under 0.01 eV. The first transition at that point whose mean Kane energy is 1 eV or more lies 1.19 eV higher.", "Direct absorption that is under 1 per μm, but can still matter in a thick piece, begins at the least direct gap of 3.60 eV.", "The polarisations' onsets lie close together: their spread, from where one reaches 1 per μm to where all do, is 0.07 eV.", "Up to 11 eV, the mean ε₂, smoothed by 0.1 eV, has peaks of 6.2 at 5.7 eV and 7.8 at 7.2 eV.", "Sunlight (AM1.5G) offers 1.8 mA/cm² above the band gap of 3.00 eV, of which a film 500 nm thick on a mirror, with no reflection at its front, absorbs 0.0 by direct transitions. With only the radiative loss of a perfect absorber with that gap, a film's efficiency would be 0.0%. With so indirect a gap a real film also absorbs with a phonon's help, as silicon does, and could be far more efficient."]}, "run_times": {"this_property": ["HSE06 single point with band energies (12 atoms, 49 k-points, bands at 5 k-points): 17 s on 16 vCPUs (AMD EPYC).", "r²SCAN single point with independent-particle optics (12 atoms, 100 k-points, 50-point k-mesh for the optics, 107 bands, k·p interpolation between the k-points): 42 s on 4 vCPUs (AMD EPYC).", "r²SCAN single point with independent-particle optics (12 atoms, 100 k-points, 1 k-point for the optics, 36 empty bands): 11 s on 4 vCPUs (AMD EPYC).", "Together these used 8.1 vCPU-minutes."]}}